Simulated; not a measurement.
{"formula": "KNa2AsBr6", "space_group": "R3", "property": "effective masses", "method": {"name": "r²SCAN+rVV10 without spin–orbit coupling or phonons, as the bare bands' conductivity masses, averaged over each edge's carriers at 300 K", "program": "The DFT code and BoltzTraP2 26.3.1"}, "notes": ["A carrier's mass is the harmonic mean over directions.", "The distance to the next band is the least at one k-point, among the states within 0.1 eV of the edge.", "Coordinates of k are in the reciprocal axes of the conventional cell.", "The remaining notes are on the crystal's structure and ground state.", "The gap of a halide in r²SCAN+rVV10 is typically 25 to 35% too narrow, by our tests."], "caution": "Some of these results are doubtful; see the notes after them.", "structure": {"cell": {"a": 7.322, "c": 19.869}, "sites": [["K", "3a", 0, 0, 0], ["Na", "3a", 0, 0, 0.1895], ["Na", "3a", 0, 0, 0.7112], ["As", "3a", 0, 0, 0.5191], ["Br", "9b", 0.0296, 0.354, 0.1096], ["Br", "9b", 0.0708, 0.7063, 0.2662]], "relaxed_in": "r²SCAN+rVV10", "starting_structure": "a calculated one from the Alexandria database"}, "values": {"electron_mass_mₑ": 5.0, "electron_masses_by_direction_mₑ": {"in the ab plane": 6.3, "along c": 3.6}, "electron_density_of_states_mass_mₑ": 11, "effective_density_of_conduction_states_at_300_K_per_cm3": 8.7e+20, "conduction_bottom_at": "zone-boundary point k = (0.5, 0, 0.5)", "distance_to_the_next_conduction_band_eV": 0.01, "hole_mass_mₑ": 16, "hole_masses_by_direction_mₑ": {"in the ab plane": 14, "along c": 22}, "hole_density_of_states_mass_mₑ": 19, "effective_density_of_valence_states_at_300_K_per_cm3": 2.1e+21, "valence_top_at": "near k = (0.36, −0.35, 0.24)", "distance_to_the_next_valence_band_eV": 0.31}, "ground_state": {"method": "r²SCAN+rVV10", "program": "dft", "energy_above_hull_meV_per_atom": 57, "magnetic_order": "none"}, "notes_on_the_results": {"on_the_method": {"known_error": "We have no test on bands as narrow as its electrons' and holes', whose masses depend strongly on the functional, and whose real carriers often hop as small polarons."}}, "run_times": {"this_property": ["r²SCAN+rVV10 single point with band energies, 4 runs (10 atoms, 50 k-points): from 11 s to 28 s (both of those: bands at 320 k-points) on 16 vCPUs, summing to 80 s.", "r²SCAN+rVV10 single point with band energies, 2 runs (10 atoms, 50 k-points): 13 s (bands at 3 k-points) and 18 s (bands at 1 k-point) on 4 vCPUs (Intel Xeon).", "BoltzTraP2, band interpolation and Boltzmann transport (10 atoms, 6 bands, 277 irreducible k-points): 6 s on 4 vCPUs (AMD EPYC).", "Together these used 24 vCPU-minutes."]}}